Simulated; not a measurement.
{"material": "amorphous Si₃₈Hf₃₄Al₂₈ oxide", "family": "amorphous high-κ oxides", "design": {"base": "Al", "second": "Si", "second_percent": 38, "third": "Hf", "third_percent": 34, "fourth": null, "fourth_percent": 0, "nitrogen": 0}, "nominal_atomic_percent": {"Al": 9.79, "Hf": 11.89, "O": 65.03, "Si": 13.29}, "method": "One cell of this glass, which learned potentials quenched from the melt and DFT then relaxed. One cell's values scatter about the glass's. Springs kept the hot anions from pairing. So fast a quench leaves more disorder than a real glass has, and the composition may really crystallise or unmix. VASP then calculated the cells in r²SCAN+rVV10 at one k-point, without spin. A cell counts as relaxed if no force is over 0.15 eV/Å. A learned potential proposes how the ions follow a strain or a field, and directions in which it slides are pinned. That can leave one cell's modulus a fifth too high. The moduli are Voigt's averages, an upper bound. Neighbours are counted within 1.32 times the cation's usual distance to its three nearest anions, and their means are over the cations. The mean bond length averages each kind of bond's median. The formation energy is from the elements' crystals and molecules, whose runs had their own cutoff and k-meshes, with no correction. The electrons' responses are plain r²SCAN's. The spectrum is of independent electrons on a finer mesh, with the empty bands raised by HSE06's shift. Tauc's line is fitted where α is 30,000 to 200,000 per cm, and no gap is given where it ends well below the cells' lowest transitions. The index is at 633 nm, from ε∞ in a finite field, with that spectrum's dispersion.", "check_against_measurements": {"summary": "Against measurements on dense films and bulk glasses of oxides and oxynitrides, this method's mean error, and its root-mean-square error in a change, were: density 1% low and 5% (45 cases); Young's modulus 18% low and 21% (29 cases); index 1% high and 3% (34 cases); dielectric constant κ 3% low and 37% (76 cases); Tauc gap 13% low and 23% (31 cases, and 1 with no value). Over amorphous materials of all sorts, they were 1% high and 2% for 50 bond lengths, and 1% high and 13% for 53 coordination numbers. No formation energy or thermal conductivity was compared.", "properties": {"density": {"bar": "met", "least_change_taken_as_resolved": "12%"}, "Young's modulus": {"bar": "missed, with an error in a change of 21% (23% among films), against a bar of 11% and 64% for predicting no change", "least_change_taken_as_resolved": "26%"}, "refractive index": {"bar": "missed, with an error in a change of 4.1% among films, against a bar of 3.5% and 19% for predicting no change", "least_change_taken_as_resolved": "7%"}, "dielectric constant κ": {"bar": "missed, with an error in a change of 37% (45% among films), against a bar of 15% and 90% for predicting no change", "least_change_taken_as_resolved": "57%"}, "Tauc gap": {"bar": "missed, with an error in a change of 23%, against a bar of 9% and 39% for predicting no change", "least_change_taken_as_resolved": "26%"}, "mean bond length": {"bar": "missed, with an error in a change of 2.7% among films, against a bar of 2% and 22% for predicting no change", "least_change_taken_as_resolved": "4%"}, "mean coordination number": {"bar": "missed, with an error in a change of 13% (15% among films), against a bar of 10% and 69% for predicting no change", "least_change_taken_as_resolved": "17%"}}}, "atoms_in_the_cell": {"Al": 10, "Hf": 12, "O": 67, "Si": 14}, "density_g_per_cm3": 4.978, "youngs_modulus_gpa": 117.028, "mean_coordination": 4.889, "mean_bond_length_angstrom": 1.884, "formation_energy_ev_per_atom": -3.261, "static_dielectric_constant": 9.964, "refractive_index": 1.746, "tauc_gap_ev": 5.977, "bulk_modulus_gpa": 83.975, "shear_modulus_gpa": 46.156, "electronic_dielectric_constant": 2.991, "hse06_gap_between_levels_at_gamma_ev": 5.98, "failures": [], "structure_from_the_learned_potential": {"cubic_cell_side_angstrom": 10.929, "positions_angstrom": {"Al": [[0.502, 10.425, 8.808], [5.766, 0.463, 9.48], [8.954, 2.98, 7.563], [7.715, 8.984, 8.787], [9.141, 2.207, 1.687], [1.154, 2.441, 6.811], [10.256, 8.544, 10.622], [7.122, 0.263, 6.846], [8.123, 0.906, 4.204], [5.552, 4.783, 1.16]], "Hf": [[10.522, 7.545, 4.3], [4.287, 1.449, 1.6], [0.785, 0.086, 1.311], [2.521, 1.476, 9.817], [0.71, 4.965, 8.633], [8.101, 5.893, 9.888], [9.036, 4.445, 4.236], [1.248, 2.938, 3.311], [7.712, 10.663, 0.727], [3.534, 10.536, 7.336], [1.316, 8.158, 7.219], [10.37, 5.281, 1.266]], "O": [[1.799, 10.056, 5.904], [2.682, 0.533, 0.795], [1.505, 10.877, 3.275], [1.897, 5.654, 10.419], [5.599, 3.287, 2.277], [6.558, 4.848, 4.292], [6.167, 6.37, 10.126], [6.616, 0.301, 5.094], [9.418, 8.388, 2.865], [0.059, 7.207, 0.829], [8.309, 1.956, 0.14], [9.023, 6.384, 5.326], [10.246, 5.931, 7.627], [1.1, 6.704, 5.576], [8.338, 0.789, 2.455], [7.343, 7.15, 3.401], [1.737, 3.415, 9.704], [3.904, 7.478, 9.829], [5.197, 0.416, 3.039], [1.47, 1.716, 5.178], [10.412, 3.178, 4.447], [6.925, 4.241, 0.148], [10.11, 5.12, 10.22], [9.293, 10.897, 5.053], [3.943, 5.116, 0.371], [8.669, 7.935, 9.885], [3.761, 0.313, 5.234], [10.567, 0.084, 7.422], [1.336, 4.132, 1.405], [1.235, 9.207, 0.619], [5.573, 0.098, 7.566], [5.298, 6.012, 2.381], [1.159, 8.064, 3.162], [3.549, 8.365, 6.684], [3.009, 2.202, 2.934], [2.328, 1.405, 7.717], [5.78, 0.475, 0.449], [8.592, 4.267, 6.367], [8.11, 1.611, 7.034], [1.867, 4.582, 4.149], [10.342, 5.767, 3.276], [10.7, 2.992, 7.796], [1.798, 6.547, 8.118], [9.768, 10.108, 0.492], [6.162, 2.184, 9.433], [10.855, 1.849, 1.884], [10.875, 8.765, 8.972], [2.086, 9.697, 8.406], [7.291, 8.871, 1.379], [5.379, 7.183, 5.012], [8.208, 9.732, 7.167], [8.218, 3.769, 9.021], [8.508, 6.448, 1.113], [5.036, 6.418, 7.654], [9.08, 3.905, 2.104], [7.787, 6.393, 7.902], [5.195, 2.483, 4.787], [3.504, 5.76, 5.748], [7.419, 10.532, 9.627], [3.518, 2.815, 0.206], [6.031, 8.585, 8.677], [10.423, 8.707, 6.079], [0.726, 0.636, 10.115], [3.996, 0.257, 9.324], [1.631, 4.213, 6.744], [7.675, 2.671, 4.059], [2.785, 7.27, 1.326]], "Si": [[2.036, 0.217, 4.765], [4.369, 6.992, 6.296], [5.324, 7.21, 9.038], [3.188, 6.552, 10.892], [6.176, 3.327, 3.821], [8.143, 7.726, 2.125], [9.677, 10.136, 6.416], [5.141, 0.864, 4.55], [6.011, 6.358, 3.768], [1.986, 5.314, 5.556], [2.444, 4.116, 0.14], [8.855, 5.833, 6.847], [1.346, 7.943, 1.6], [7.35, 2.946, 10.148]]}}, "structure_relaxed_by_dft": {"cubic_cell_side_angstrom": 10.895, "positions_angstrom": {"Al": [[0.493, 10.4, 8.77], [5.741, 0.452, 9.446], [8.922, 2.99, 7.536], [7.703, 8.945, 8.751], [9.088, 2.215, 1.675], [1.152, 2.432, 6.798], [10.24, 8.52, 10.604], [7.097, 0.271, 6.834], [8.096, 0.908, 4.195], [5.527, 4.763, 1.171]], "Hf": [[10.499, 7.534, 4.274], [4.267, 1.425, 1.605], [0.741, 0.088, 1.289], [2.517, 1.46, 9.786], [0.716, 4.948, 8.603], [8.088, 5.88, 9.879], [9.001, 4.449, 4.226], [1.233, 2.881, 3.32], [7.674, 10.63, 0.723], [3.529, 10.46, 7.317], [1.273, 8.106, 7.22], [10.367, 5.24, 1.27]], "O": [[1.781, 9.982, 5.883], [2.65, 0.529, 0.796], [1.458, 10.864, 3.262], [1.875, 5.645, 10.399], [5.572, 3.273, 2.281], [6.525, 4.834, 4.299], [6.151, 6.353, 10.106], [6.599, 0.296, 5.089], [9.395, 8.369, 2.833], [0.069, 7.172, 0.837], [8.279, 1.949, 0.124], [8.996, 6.396, 5.297], [10.25, 5.966, 7.588], [1.094, 6.675, 5.548], [8.295, 0.796, 2.443], [7.351, 7.085, 3.377], [1.755, 3.408, 9.662], [3.891, 7.464, 9.786], [5.186, 0.38, 3.033], [1.458, 1.696, 5.18], [10.366, 3.159, 4.448], [6.891, 4.221, 0.158], [10.083, 5.095, 10.186], [9.284, 10.861, 5.009], [3.929, 5.098, 0.365], [8.649, 7.923, 9.875], [3.738, 0.289, 5.225], [10.535, 0.099, 7.387], [1.335, 4.102, 1.407], [1.212, 9.175, 0.578], [5.547, 0.104, 7.539], [5.271, 5.997, 2.381], [1.174, 8.084, 3.154], [3.564, 8.346, 6.682], [3.01, 2.16, 2.959], [2.306, 1.382, 7.699], [5.755, 0.474, 0.441], [8.578, 4.289, 6.36], [8.095, 1.615, 6.998], [1.859, 4.545, 4.118], [10.321, 5.753, 3.263], [10.667, 3.007, 7.776], [1.848, 6.502, 8.084], [9.73, 10.088, 0.495], [6.125, 2.175, 9.388], [10.803, 1.862, 1.866], [10.823, 8.736, 8.934], [2.063, 9.654, 8.385], [7.24, 8.834, 1.367], [5.394, 7.192, 5.005], [8.183, 9.71, 7.137], [8.182, 3.772, 8.987], [8.493, 6.422, 1.091], [5.035, 6.377, 7.63], [9.027, 3.907, 2.102], [7.792, 6.436, 7.894], [5.163, 2.461, 4.786], [3.508, 5.753, 5.699], [7.404, 10.502, 9.584], [3.523, 2.798, 0.214], [6.012, 8.567, 8.638], [10.377, 8.673, 6.058], [0.705, 0.644, 10.074], [3.979, 0.216, 9.306], [1.641, 4.195, 6.718], [7.644, 2.665, 4.058], [2.795, 7.263, 1.325]], "Si": [[2.017, 0.193, 4.757], [4.372, 6.974, 6.278], [5.313, 7.187, 9.007], [3.18, 6.541, 10.852], [6.143, 3.314, 3.826], [8.117, 7.697, 2.1], [9.647, 10.11, 6.381], [5.119, 0.841, 4.543], [5.996, 6.344, 3.763], [1.99, 5.29, 5.522], [2.447, 4.1, 0.141], [8.842, 5.861, 6.824], [1.354, 7.932, 1.593], [7.311, 2.939, 10.106]]}}, "run_times": ["melt and quench on the learned potential PET-MAD-S 1.6 (with VASP's single points, to correct its pressure), 6 runs (100 to 103 atoms): 6,650 to 7,931 s each on 4 vCPUs (AMD EPYC).", "r²SCAN+rVV10 relaxation in VASP, 6 runs (100 to 103 atoms): 306 to 865 s each on 16 vCPUs (AMD EPYC, Intel Xeon).", "r²SCAN response to a field in VASP, 4 runs (100 to 103 atoms): 1,461 to 4,076 s each on 16 vCPUs (AMD EPYC, Intel Xeon).", "r²SCAN+rVV10 force constants in VASP, 4 runs (100 to 103 atoms): 805 to 1,454 s each on 16 vCPUs (AMD EPYC).", "r²SCAN+rVV10 elastic constants in VASP, 6 runs (100 to 103 atoms): 812 to 1,258 s each on 16 vCPUs (AMD EPYC, Intel Xeon).", "HSE06 levels in VASP, 4 runs (100 to 103 atoms): 187 to 260 s each on 16 vCPUs (AMD EPYC, Intel Xeon).", "r²SCAN optical spectrum in VASP, 4 runs (100 to 103 atoms): 646 to 825 s each on 16 vCPUs (AMD EPYC, Intel Xeon)."]}